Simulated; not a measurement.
{"formula": "AuPCl4", "space_group": "P2_1/c", "property": "electric field gradients and quadrupole couplings", "method": {"name": "r²SCAN+rVV10", "program": "dft", "known_error": "These runs use's own PAW data, which differ from the ground state's."}, "notes": ["The gradients are for atoms at rest. Vzz is the tensor's principal value of largest size. A coupling is the size of eQVzz/h, for the isotope's tabulated quadrupole moment Q (Stone, IAEA, INDC(NDS)-0833, 2021). A site's number counts its element's sites in the structure's order.", "Spin–orbit coupling is left out, which can move the gradients at and beside Au. In our tests it moved some heavy elements' by next to nothing, and Bi's in Bi₂Se₃ by over half.", "The remaining notes are on the crystal's structure and ground state.", "In a crystal of molecules, the gap in r²SCAN+rVV10 was typically 35 to 45% narrower than by G₀W₀ in our tests.", "With spin–orbit coupling a gap in r²SCAN+rVV10 is usually too narrow, so it needn't be nearer the real one than the gap without."], "structure": {"cell": {"a": 7.231, "b": 14.439, "c": 5.997, "beta": 96.12}, "sites": [["Au", "4e", 0.0437, 0.2355, 0.0247], ["P", "4e", 0.2606, 0.1281, 0.031], ["Cl", "4e", 0.1772, 0.65, 0.9797], ["Cl", "4e", 0.1976, 0.0139, 0.8467], ["Cl", "4e", 0.3457, 0.0765, 0.3363], ["Cl", "4e", 0.4966, 0.1718, 0.9159]], "relaxed_in": "r²SCAN+rVV10", "starting_structure": "a measured one from the Crystallography Open Database"}, "values": {"sites": {"Au": {"Vzz_1e21_V_per_m2": -49.4, "asymmetry": 0.36, "Vzz_axis": "along its bonds to Cl and P", "isotope": "197Au", "quadrupole_coupling_size_MHz": 654, "highest_NQR_line_MHz": 334}, "P": {"Vzz_1e21_V_per_m2": -10.2, "asymmetry": 0.06}, "Cl1": {"Vzz_1e21_V_per_m2": 17.2, "asymmetry": 0.09, "isotope": "35Cl", "quadrupole_coupling_size_MHz": 34.0, "highest_NQR_line_MHz": 17.0}, "Cl2": {"Vzz_1e21_V_per_m2": 29.9, "asymmetry": 0.06, "isotope": "35Cl", "quadrupole_coupling_size_MHz": 59.1, "highest_NQR_line_MHz": 29.6}, "Cl3": {"Vzz_1e21_V_per_m2": 29.2, "asymmetry": 0.03, "isotope": "35Cl", "quadrupole_coupling_size_MHz": 57.7, "highest_NQR_line_MHz": 28.9}, "Cl4": {"Vzz_1e21_V_per_m2": 29.5, "asymmetry": 0.06, "isotope": "35Cl", "quadrupole_coupling_size_MHz": 58.3, "highest_NQR_line_MHz": 29.1}}}, "ground_state": {"method": "r²SCAN+rVV10", "program": "dft", "energy_above_hull_meV_per_atom": 0, "magnetic_order": "none"}, "notes_on_the_results": {"notes": ["By Löwdin's projections in the DFT code, Au's d orbitals hold 9.61 electrons, and dxy + dx²−y² − (dxz + dyz)/2 − dz² is +0.28, with z along the axis of Vzz. These counts move charge from anions to cations, so they compare only between sites with like neighbours, and to about 0.03 electron. A positive imbalance makes Vzz more positive, but uneven p orbitals, which aren't counted, often outweigh it.", "The gradient at Au is less sure than the known error says. Those of linear gold(I) were 11 to 38% too small, and those of square-planar gold(III) up to 1.9 mm/s off, most of all where the measured one is near zero."]}, "run_times": {"this_property": ["r²SCAN+rVV10 single point with electric field gradients (24 atoms, 60 k-points): 59 s on 4 vCPUs (Intel Xeon).", "r²SCAN+rVV10 single point (24 atoms, 60 k-points): 14 s on 16 vCPUs (AMD EPYC).", "Together these used 7.7 vCPU-minutes."]}}